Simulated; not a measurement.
{"formula": "CaTbMo2O8", "space_group": "I-4", "property": "band gap", "method": {"name": "HSE06, without phonons or spin–orbit coupling", "program": "our DFT code", "known_error": "In our one test on a magnet of a 4d or 5d metal HSE06's gap was about 2 eV wider than the measured one, and in 44 magnetic insulators of 3d metals it missed by 0.7 eV on average."}, "notes": ["Whether the gap is direct is judged in the zone of the magnetic cell, which is twice as large as the crystal's primitive cell and folds its bands.", "Real 4f levels can lie within the gap, and absorb light below it.", "An atomic sphere holds only a third to three quarters of a 4d or 5d ion's spin.", "The remaining notes are on the crystal's structure and ground state.", "Tb is calculated as trivalent, with its 4f electrons held in the core, so their moment and levels are left out. Its PAW file is pslibrary's, regenerated with an added f projector that was set by agreement with VASP.", "The gap in r²SCAN+U may be too narrow, but a U on Mo or W can also open a gap in a crystal that is really a metal.", "r²SCAN+U can choose the wrong magnetic order, or give one to a crystal that really has none.", "A U can give moments to a compound with one d electron that really has none, as it does the metal SrVO₃, and VO₂, whose ions really pair."], "caution": "Some of these results are doubtful; see the notes after them.", "values": {"band_gap_eV": 1.58, "gap_type": "indirect, but nearly direct", "least_direct_gap_eV": 1.59, "sizes_of_the_largest_moments_within_atomic_spheres_μB": {"Mo": 0.45}}, "structure": {"cell": {"a": 5.204, "c": 11.244}, "sites": [["Ca", "2a", 0, 0, 0], ["Tb", "2c", 0, 0.5, 0.25], ["Mo", "2b", 0, 0, 0.5], ["Mo", "2d", 0, 0.5, 0.75], ["O", "8g", 0.158, 0.2412, 0.4148], ["O", "8g", 0.1712, 0.7567, 0.8313]], "relaxed_in": "r²SCAN+U (U = 2.7 eV on Mo)", "starting_structure": "a calculated one from the Alexandria database"}, "ground_state": {"method": "r²SCAN+U", "program": "our DFT code", "energy_above_hull_meV_per_atom": 28, "band_gap_eV": 1.23, "magnetic_order_without_4f_moments": "antiferromagnetic"}, "notes_on_the_results": {"notes": ["HSE06 can hold up moments and open a false gap in a compound of a 4d or 5d metal that is really a metal, as many ruthenates and molybdates are.", "The remaining notes are on the crystal's structure and ground state.", "Tb's filled 4f level can really lie above the anions' bands, and narrow the gap greatly. Tb₂O₃'s measured optical gap is 3.8 eV (quoted by Gillen et al., arXiv:1208.0503), while in our test HSE06 gave 5.1 with Tb's 4f shell frozen."]}, "run_times": {"this_property": ["Our DFT code, HSE06 single point with band energies, 2 runs (24 atoms, 24 k-points, bands at 5 k-points, spin-polarised): 5.5 to 6.1 min each on 16 vCPUs (AMD EPYC).", "Our DFT code, PBEsol+U single point, 2 runs (24 atoms, 12 k-points, spin-polarised): 19 to 22 s each on 4 vCPUs (AMD EPYC).", "Our DFT code, PBEsol+U search for the lowest filling of the orbitals (24 atoms, 12 k-points, spin-polarised, light settings): 69 s on 4 vCPUs (AMD EPYC).", "Together these used 3.2 vCPU-hours."]}}